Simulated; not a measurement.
{"formula": "RhZnGa", "space_group": "C2/m", "property": "relaxed structure and formation energy", "method": {"name": "r²SCAN", "program": "dft", "known_error": "On alloys and other crystals with few anions or none in our tests, it missed measured formation enthalpies by 0.05 eV per atom and volumes by 1.5% on average. Its competing phases and elements may have used any of our builds. Put on one zero, their energies agreed within 0.13 meV per atom in nine of ten, but about one magnetic run in fifty ended in another state."}, "notes": ["A learned potential took the relaxation's first steps, and DFT finished it. No distortion of lower symmetry was looked for, except any that an order of spins or orbitals brings, so the crystal may be unstable against one.", "The hull is built from a list of measured and predicted phases of these elements, in the same method. Most of those were relaxed by a learned potential and then loosely by DFT, which in a few left the potential's cell as it was.", "In our tests the cohesive energies of 22 transition metals missed by 0.4 eV per atom on average, and a compound carries its elements' errors in proportion.", "The states at the Fermi level are averaged over about 0.1 eV.", "The formation energy is relative to fcc Rh, hcp Zn and α-Ga.", "Our list of phases has no other structure of this formula, so none was compared."], "values": {"formation_energy_eV_per_atom": -0.446, "energy_above_hull_meV_per_atom": 91, "cohesive_energy_eV_per_atom": 3.7, "band_gap_eV": 0.0, "states_at_fermi_level_per_eV_per_atom": 0.32, "unenhanced_sommerfeld_coefficient_mJ_per_K2_per_mol_of_atoms": 0.76, "density_g_per_cm3": 9.47, "volume_Å3_per_atom": 13.91, "magnetic_order": "none", "dimensions_of_bonding": 3, "is_polar": false, "nearest_neighbours_Å": {"Zn–Zn": 2.54, "Rh–Ga": 2.57}, "neighbours": {"Rh": "5 Ga (2 at 2.57, 2 at 2.59 and 1 at 2.63 Å), 4 Zn (2 at 2.66 and 2 at 2.67 Å) and 3 Rh (2 at 2.93 and 1 at 3.13 Å)", "Zn": "5 Zn (1 at 2.54, 2 at 2.64 and 2 at 2.93 Å), 4 Rh (2 at 2.66 and 2 at 2.67 Å) and 3 Ga (2 at 2.70 and 1 at 3.09 Å)", "Ga": "5 Rh (2 at 2.57, 2 at 2.59 and 1 at 2.63 Å), 3 Zn (2 at 2.70 and 1 at 3.09 Å) and 5 Ga (2 at 2.82, 1 at 2.88 and 2 at 2.93 Å)"}, "lowest_mixture_of_other_formulas": [{"formula": "Rh3Ga5", "space_group": "P-1", "share_of_atoms": 0.476, "formation_energy_eV_per_atom": -0.633, "structure_is_from": "the Materials Project"}, {"formula": "RhZn3", "space_group": "I4/mmm", "share_of_atoms": 0.429, "formation_energy_eV_per_atom": -0.386, "structure_is_from": "Alexandria"}, {"formula": "Rh4ZnGa3", "space_group": "R-3m", "share_of_atoms": 0.095, "formation_energy_eV_per_atom": -0.732, "structure_is_by_analogy": true}], "energy_above_that_mixture_meV_per_atom": 91}, "structure": {"cell": {"a": 9.053, "b": 2.926, "c": 6.757, "beta": 111.16}, "sites": [["Rh", "4i", 0.0208, 0, 0.28], ["Zn", "4i", 0.3501, 0, 0.9447], ["Ga", "4i", 0.3306, 0, 0.3916]], "relaxed_in": "r²SCAN", "before_relaxation": {"source": "a calculated one from the Alexandria database", "space_group": "C2/m", "cell": {"a": 9.168, "b": 2.961, "c": 6.83, "beta": 110.98}, "sites": [["Rh", "4i", 0.0207, 0, 0.2802], ["Zn", "4i", 0.3503, 0, 0.9448], ["Ga", "4i", 0.3302, 0, 0.3919]]}}, "notes_on_the_results": {"notes": ["No lower state came from starting with parallel spins."]}, "run_times": {"relaxation_and_ground_state": ["The learned potential PET-MAD, first guess at the structure, which DFT may not use (6 atoms): 13 s on 4 vCPUs (AMD EPYC).", "r²SCAN single point, 5 runs (6 atoms): from 7 s (400 k-points, light settings) to 29 s (1,152 k-points) on 4 vCPUs (Intel Xeon), summing to 84 s.", "r²SCAN relaxation, 2 runs (6 atoms): 11 s (540 k-points, 7 steps) and 16 s (1,152 k-points, 5 steps) on 16 vCPUs (Intel Xeon).", "r²SCAN single point with band energies (6 atoms, 588 k-points, bands at 777 k-points): 10 s on 16 vCPUs (Intel Xeon).", "Together these used 16 vCPU-minutes."]}}